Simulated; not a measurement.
{"material": "amorphous Y₂O₃", "defect": "Nb in place of Y", "method": "These results are calculated by density functional theory, in the hybrid HSE06 unless a key names another functional. The film is modelled by 6 periodic cells, with no surface, which were chosen from 12 for a low energy and a wide gap. First the learned potential PET-MAD-S 1.6 quenched them from the melt at about 600 K/ps, with springs to keep hot anions from pairing. r²SCAN then aged each by keeping whichever of over 100 local disturbances lowered it, and r²SCAN+rVV10 relaxed it to zero stress. Plain r²SCAN then relaxed its atoms once more. Each site is a random Y atom of a cell. The film only relaxes about the defect, and isn't melted or annealed with it, so an impurity that was there during growth may be bonded otherwise. Our plane-wave PAW DFT code relaxed each charge at fixed volume and spin, first in r²SCAN (500 eV) from distorted starts and from the neighbouring charges' structures, and then in HSE06 (450 eV) from the best of those, at the k-point (¼, ¼, ¼), with Γ too for the band edges. Spin–orbit coupling and zero-point motion are left out. Charged cells have Kumagai and Oba's correction, and vertical levels that of Gake et al., both in our own code, with the film's dielectric constants from perturbation theory in r²SCAN, at Γ in one to three of its cells.", "known_error": "In our tests, mostly on vacancies, H and main-group guests in oxides and nitrides, a site's thermodynamic level in HSE06 moved by 0.05 eV in VASP at the same structures (root mean square), by 0.2 in a cell four times as large, and by 0.2 with 60% more starts, which moved a mean of six sites by 0.1. Most hardly moved, and a few by 1 eV or more. Those starts moved HSE06's vertical levels by 0.4 eV, and formation energies in both HSE06 and r²SCAN by 0.2, apart from two sites in Si₃N₄. Where we compared them, HSE06's gaps of such cells lay from about 1.5 eV under measured ones (SiO₂ and AlN) to about 1 over (Nb₂O₅), so whether a level near an edge is in a real film's gap isn't settled.", "check_against_measurements": "In HSE06, eleven vertical levels in amorphous oxides were 0.9 eV from measured absorption, photoemission and detrapping energies (root mean square), which misses our bar of 0.6, though an absorption also has the attraction that these leave out. The error in a change was 1.2 eV, against 2.1 for predicting none. HSE06's thermodynamic levels in two silicate glasses failed against redox potentials in melts: under 80% of pairs were in order, and changes were worse than predicting none. A melt compensates each charge and these cells don't, and the errors follow the defect's charge, by about 1 eV for each unit.", "definitions": "A level is the Fermi level at which two relaxed charges are equal in energy, whatever barrier lies between them. A vertical level keeps the atoms of its first charge, and has no attraction between electron and hole. Each method's edges are its own highest filled and lowest empty levels of the same cell with nothing added. They can be tail states, and they and the film's own traps can lie on the miscoordinated atoms that a fast quench leaves. U is the level at which a charge gains an electron less that at which it loses one. It is given only at sites where every carrier is on or beside the defect, and the spin on the Nb changes in both steps with no bond between anions made or broken, so its mean needn't be the difference of the mean levels. A carrier counts as spread if under about half of it lies in a sphere of 15 atoms' volume. So small a cell can't hold a shallow, hydrogen-like state. A state with no unpaired electron is spin-restricted. Each method has its own state of each charge, which is the lowest that it found, except that one with a spread carrier has to be 0.7 eV lower to count, and one with a carrier trapped elsewhere 0.5 eV. Charges that weren't tried can be lower, as the film itself can trap further carriers. A bond is any contact within 0.45 Å of the covalent radii's sum that no third atom bridges at over 80°. Formation energies have the Fermi level at the method's own valence edge, and exchange atoms with bcc Nb and hcp Y. They leave out what the glass itself gained, where undoing the defect shows a gain. If the Nb held all the change, its formal valence would be the charge plus 3. An atom's spin or share is that in its Voronoi cell.", "charges_tried": ["+2", "+1", "0", "−1"], "site": "5 of 6", "place_angstrom": [8.55, 10.51, 10.28], "bonds_of_the_Y_that_was_there_in_r2scan": "O at 2.17, O at 2.24, O at 2.30, O at 2.37, O at 2.47, O at 2.55, O at 2.55 Å", "the_host_cells_atoms_by_number_of_bonds_in_r2scan": {"O": {"3": 5, "4": 52, "5": 5, "6": 1}, "Y": {"5": 7, "6": 26, "7": 9}}, "structure_before_relaxing_made_from_the_r2scan_host": {"lattice_angstrom": [[11.606, -0.071, -0.115], [-0.07, 11.748, 0.019], [-0.113, 0.019, 11.492]], "positions_angstrom": {"O1": [10.02, 11.46, 0.29], "O2": [5.83, 6.68, 4.53], "O3": [5.12, 6.99, 0.14], "O4": [5.86, 2.16, 5.34], "O5": [7.75, 8.79, 0.05], "O6": [5.95, 8.96, 6.65], "O7": [10.16, 11.5, 8.87], "O8": [7.33, 9.49, 8.81], "O9": [3.07, 3.75, 8.38], "O10": [5.1, 6.6, 9.06], "O11": [9.35, 2.87, 2.49], "O12": [8.07, 8.99, 4.51], "O13": [7.64, 5.45, 11.16], "O14": [9.3, 3.18, 8.11], "O15": [1.24, 4.76, 2.59], "O16": [7.51, 0.63, 9.1], "O17": [7.93, 6.79, 2.24], "O18": [1.16, 11.25, 11.47], "O19": [6.03, 9.17, 2.44], "O20": [0.23, 3.73, 6.17], "O21": [3.71, 4.1, 11.32], "O22": [0.75, 6.33, 7.71], "O23": [4.55, 1.02, 8.85], "O24": [3.56, 6.6, 2.32], "O25": [1.36, 7.39, 4.32], "O26": [1.28, 2.33, 0.4], "O27": [5.48, 4.69, 6.63], "O28": [10.47, 6.17, 4.54], "O29": [8.05, 6.95, 6.63], "O30": [3.5, 7.1, 6.79], "O31": [1.9, 6.81, 10.3], "O32": [2.93, 2.12, 5.91], "O33": [4.46, 9.83, 8.83], "O34": [0.55, 2.98, 9.22], "O35": [1.55, 0.53, 8.9], "O36": [5.76, 4.65, 2.21], "O37": [11.71, 2.28, 3.41], "O38": [7.71, 11.38, 6.36], "O39": [3.32, 11.13, 2.91], "O40": [9.93, 2.49, 11.21], "O41": [8.01, 4.54, 4.17], "O42": [1.34, 8.44, 1.75], "O43": [7.36, 2.76, 0.34], "O44": [10.38, 8.77, 10.64], "O45": [3.64, 4.59, 4.29], "O46": [10.52, 8.72, 7.36], "O47": [6.99, 11.58, 0.38], "O48": [9.33, 1.84, 5.33], "O49": [1.23, 9.65, 5.9], "O50": [4.47, 11.13, 6.07], "O51": [4.02, 9.57, 11.51], "O52": [10.23, 5.37, 1.35], "O53": [5.89, 11.7, 3.49], "O54": [3.1, 2.28, 2.96], "O55": [11.45, 0.51, 6.31], "O56": [3.75, 8.88, 4.64], "O57": [10.14, 8.36, 1.98], "O58": [1.7, 9.36, 8.74], "O59": [6.21, 3.4, 9.33], "O60": [-1.37, 5.92, 9.82], "O61": [0.49, 11.15, 2.89], "O62": [3.98, 0.79, 0.1], "O63": [8.89, 11.62, 3.09], "Y64": [11.05, 4.48, 8.16], "Y65": [1.29, 2.04, 7.31], "Y66": [5.9, 6.76, 6.98], "Y67": [10.87, 0.44, 4.15], "Y68": [3.0, 7.7, 0.5], "Y69": [3.5, 4.34, 1.99], "Y70": [5.75, 9.66, 4.62], "Y71": [9.14, 1.1, 7.5], "Y72": [5.92, 11.11, 7.82], "Y73": [2.93, 10.94, 10.0], "Y74": [8.73, 1.19, 1.16], "Y75": [2.66, 2.59, 10.25], "Y76": [5.09, 10.95, 1.5], "Y77": [8.31, 9.07, 6.86], "Y78": [11.31, 3.44, 1.38], "Y79": [1.81, 3.44, 4.46], "Y80": [5.71, 8.55, 10.22], "Y81": [5.97, 1.46, 10.52], "Y82": [1.9, 9.57, 3.72], "Y83": [10.03, 3.69, 4.56], "Y84": [9.22, 7.06, 0.11], "Y85": [4.16, 0.9, 4.5], "Y86": [3.44, 6.72, 4.57], "Y87": [11.41, 0.99, 10.36], "Y88": [11.44, 9.84, 0.88], "Y89": [5.53, 5.09, 10.64], "Y90": [0.03, 6.72, 2.7], "Y91": [8.31, 6.74, 4.47], "Y92": [8.25, 9.46, 2.32], "Y93": [2.88, 5.96, 8.52], "Y94": [5.84, 4.29, 4.56], "Y95": [0.21, 10.6, 7.73], "Y96": [4.86, 2.85, 7.46], "Y97": [8.44, 3.7, 10.05], "Y98": [0.1, 7.53, 6.05], "Y99": [5.78, 7.0, 2.2], "Y100": [7.98, 4.49, 1.81], "Y101": [2.11, 0.73, 1.7], "Y102": [7.55, 0.89, 4.58], "Y103": [3.33, 9.3, 6.91], "Y104": [0.04, 7.68, 9.42], "Nb105": [8.55, 10.51, 10.28]}}, "gap_in_hse06_ev": 5.01, "gap_in_r2scan_ev": 3.98, "levels": [{"charges": "+2/+1", "above_valence_edge_in_hse06_ev": 3.42, "below_conduction_edge_in_hse06_ev": 1.59, "above_valence_edge_in_r2scan_ev": 2.72}, {"charges": "+1/0", "above_valence_edge_in_hse06_ev": 4.24, "below_conduction_edge_in_hse06_ev": 0.77, "above_valence_edge_in_r2scan_ev": 3.47}, {"charges": "0/−1", "above_valence_edge_in_hse06_ev": 4.74, "below_conduction_edge_in_hse06_ev": 0.27, "above_valence_edge_in_r2scan_ev": 3.99}], "vertical_levels": [{"from_charge": "+2", "to_charge": "+1", "above_valence_edge_in_hse06_ev": 4.7, "below_conduction_edge_in_hse06_ev": 0.31}, {"from_charge": "+1", "to_charge": "+2", "above_valence_edge_in_hse06_ev": 2.19, "below_conduction_edge_in_hse06_ev": 2.82}, {"from_charge": "0", "to_charge": "+1", "above_valence_edge_in_hse06_ev": 3.06, "below_conduction_edge_in_hse06_ev": 1.95}, {"from_charge": "−1", "to_charge": "0", "above_valence_edge_in_hse06_ev": 3.49, "below_conduction_edge_in_hse06_ev": 1.52}], "u_by_charge_in_hse06_ev": {"+1": 0.82, "0": 0.49}, "states_in_hse06": [{"charge": "+2", "unpaired_electrons": 0, "lowest_of_the_charges_tried_at_fermi_levels": "below 3.42 eV", "formation_energy_in_r2scan_ev": -1.79, "correction_included_in_hse06_ev": 0.39, "bonds_of_the_added_Nb": "O at 1.95, O at 1.95, O at 1.98, O at 2.03, O at 2.11, O at 2.18 Å", "unpaired_electrons_tried_in_either_method": [0], "starts": {"HSE06": 2, "r²SCAN": 9}, "largest_force_ev_per_angstrom": 0.035, "relaxed_positions_of_atoms_that_moved_over_0.15_angstrom": {"O1": [9.76, 11.25, 0.14], "O5": [7.86, 9.12, -0.09], "O6": [6.04, 9.07, 6.72], "O7": [9.91, 11.29, 9.02], "O8": [7.44, 9.68, 8.94], "O9": [3.58, 4.06, 8.74], "O10": [5.17, 6.77, 9.0], "O11": [9.52, 2.95, 2.48], "O14": [9.51, 2.94, 8.21], "O16": [7.49, 0.51, 9.32], "O18": [1.04, 11.32, 11.53], "O20": [0.23, 3.49, 6.05], "O21": [4.23, 3.64, 11.44], "O22": [0.82, 6.18, 7.65], "O23": [4.6, 1.22, 8.86], "O27": [5.69, 4.76, 6.63], "O31": [1.92, 6.61, 10.37], "O34": [0.85, 2.83, 9.03], "O35": [1.47, 0.28, 8.84], "O37": [11.98, 2.0, 3.15], "O40": [10.05, 2.4, 11.22], "O43": [7.49, 2.78, 0.41], "O44": [10.62, 8.38, 10.82], "O46": [10.5, 8.54, 7.4], "O55": [11.24, 0.29, 6.39], "O58": [1.69, 9.15, 8.8], "O59": [6.5, 3.39, 9.29], "O60": [-1.33, 5.56, 9.68], "O61": [0.38, 11.03, 2.92], "O62": [4.03, 0.65, 0.02], "Y64": [11.23, 4.26, 8.03], "Y65": [1.26, 1.72, 7.17], "Y69": [3.69, 4.25, 1.98], "Y71": [9.25, 1.0, 7.43], "Y73": [2.84, 10.83, 10.1], "Y75": [2.85, 2.54, 10.22], "Y81": [5.93, 1.64, 10.66], "Y89": [5.56, 5.09, 10.44], "Y92": [8.25, 9.61, 2.34], "Y93": [2.95, 6.1, 8.5], "Y95": [0.14, 10.36, 7.84], "Y96": [5.06, 2.98, 7.54], "Y97": [8.65, 3.8, 10.04], "Y101": [1.92, 0.81, 1.85], "Y104": [0.02, 7.36, 9.46], "Nb105": [8.24, 10.79, 10.33]}}, {"charge": "+1", "unpaired_electrons": 1, "carriers": "on or beside the defect", "lowest_of_the_charges_tried_at_fermi_levels": "above 3.42 eV and below 4.24 eV", "formation_energy_in_r2scan_ev": 0.94, "correction_included_in_hse06_ev": 0.09, "bonds_of_the_added_Nb": "O at 1.92, O at 1.98, O at 1.98, O at 2.08, O at 2.20 Å", "atoms_with_most_spin": [{"atom": "Nb105", "spin": 0.79}], "other_minima": [{"uncorrected_energy_over_this_in_hse06_ev": 0.18, "unpaired_electrons": 1}], "unpaired_electrons_tried_in_either_method": [1], "starts": {"HSE06": 2, "r²SCAN": 13}, "largest_force_ev_per_angstrom": 0.021, "relaxed_positions_of_atoms_that_moved_over_0.15_angstrom": {"O1": [9.81, 11.19, 0.13], "O3": [5.23, 7.1, 0.18], "O5": [7.96, 8.74, -0.13], "O6": [6.1, 8.98, 6.73], "O8": [7.56, 9.78, 8.9], "O11": [9.27, 2.74, 2.47], "O13": [7.73, 5.26, 11.09], "O16": [7.41, 1.1, 8.94], "O21": [3.63, 4.25, 11.33], "O31": [2.03, 6.89, 10.25], "O40": [9.85, 2.32, 11.21], "O47": [6.76, 11.61, 0.41], "O59": [5.97, 3.44, 9.42], "O60": [-1.16, 6.08, 9.88], "Y74": [8.62, 1.06, 1.08], "Y81": [5.79, 1.44, 10.59], "Y84": [9.32, 6.85, 0.05], "Y97": [8.2, 3.35, 9.94], "Y104": [0.21, 7.72, 9.37], "Nb105": [8.96, 10.06, 10.19]}}, {"charge": "0", "unpaired_electrons": 2, "carriers": "on or beside the defect", "lowest_of_the_charges_tried_at_fermi_levels": "above 4.24 eV and below 4.74 eV", "formation_energy_in_r2scan_ev": 4.41, "bonds_of_the_added_Nb": "O at 1.95, O at 2.08, O at 2.13, O at 2.13, O at 2.29 Å", "atoms_with_most_spin": [{"atom": "Nb105", "spin": 1.44}], "other_minima": [{"uncorrected_energy_over_this_in_hse06_ev": 0.0, "unpaired_electrons": 0}, {"uncorrected_energy_over_this_in_hse06_ev": 0.06, "unpaired_electrons": 0}, {"uncorrected_energy_over_this_in_hse06_ev": 0.13, "unpaired_electrons": 2}, {"uncorrected_energy_over_this_in_hse06_ev": 0.17, "unpaired_electrons": 2}], "unpaired_electrons_tried_in_either_method": [0, 2], "starts": {"HSE06": 5, "r²SCAN": 19}, "largest_force_ev_per_angstrom": 0.02, "relaxed_positions_of_atoms_that_moved_over_0.15_angstrom": {"O1": [9.91, 11.22, 0.17], "O3": [5.21, 7.11, 0.18], "O5": [7.92, 8.74, -0.08], "O8": [7.43, 9.82, 8.88], "O11": [9.28, 2.75, 2.45], "O13": [7.71, 5.3, 11.09], "O16": [7.31, 1.16, 8.85], "O21": [3.62, 4.22, 11.32], "O23": [4.39, 1.04, 8.88], "O40": [9.84, 2.34, 11.17], "O44": [10.54, 8.77, 10.66], "O47": [6.74, 11.65, 0.41], "O59": [5.96, 3.48, 9.42], "O60": [-1.19, 6.06, 9.86], "Y74": [8.64, 1.04, 1.04], "Y81": [5.78, 1.47, 10.6], "Y84": [9.33, 6.9, 0.02], "Y97": [8.2, 3.4, 9.94], "Y104": [0.18, 7.74, 9.38], "Nb105": [8.89, 10.02, 10.17]}}, {"charge": "−1", "unpaired_electrons": 1, "carriers": "on or beside the defect", "lowest_of_the_charges_tried_at_fermi_levels": "above 4.74 eV", "formation_energy_in_r2scan_ev": 8.4, "correction_included_in_hse06_ev": 0.08, "bonds_of_the_added_Nb": "O at 1.98, O at 2.09, O at 2.11, O at 2.15, O at 2.25 Å", "atoms_with_most_spin": [{"atom": "Nb105", "spin": 0.88}], "other_minima": [{"uncorrected_energy_over_this_in_hse06_ev": -0.19, "unpaired_electrons": 3, "carriers": "some trapped elsewhere in the film"}, {"uncorrected_energy_over_this_in_hse06_ev": -0.19, "unpaired_electrons": 1, "carriers": "some trapped elsewhere in the film"}], "unpaired_electrons_tried_in_either_method": [1, 3], "starts": {"HSE06": 3, "r²SCAN": 21}, "largest_force_ev_per_angstrom": 0.036, "relaxed_positions_of_atoms_that_moved_over_0.15_angstrom": {"O1": [9.66, 11.25, 0.14], "O7": [10.39, 11.79, 8.58], "O8": [7.36, 9.6, 8.94], "O9": [3.21, 3.8, 8.45], "O11": [9.53, 2.95, 2.58], "O18": [1.01, 11.33, 11.5], "O20": [0.25, 3.62, 6.04], "O21": [3.89, 3.95, 11.35], "O33": [4.3, 9.77, 8.81], "O37": [12.05, 2.04, 3.06], "O44": [10.61, 8.39, 10.85], "O47": [7.05, 11.67, 0.84], "O49": [1.25, 9.49, 5.92], "O51": [3.84, 9.49, 11.59], "O55": [11.94, 0.38, 5.99], "O57": [10.01, 8.43, 2.07], "O58": [1.56, 9.32, 8.82], "O60": [-1.38, 5.7, 9.73], "Y65": [1.39, 1.95, 7.24], "Y71": [8.99, 1.17, 7.59], "Y72": [5.81, 11.11, 7.96], "Y73": [2.84, 10.86, 10.09], "Y80": [5.56, 8.62, 10.25], "Y92": [8.17, 9.68, 2.32], "Y97": [8.56, 3.8, 10.07], "Y101": [1.98, 0.8, 1.78], "Nb105": [7.85, 10.69, 10.52]}}]}